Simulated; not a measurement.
{"formula": "PbB5O7F3", "space_group": "Cmc2_1", "property": "elastic stiffness", "method": {"name": "r²SCAN, from the stresses under strains of about 1% with the atoms relaxed, at 0 K", "program": "dft", "known_error": "In our tests of r²SCAN on semiconductors and insulators without moments, the bulk modulus was typically 6% from the measured one (167 crystals), and the shear modulus 4%, mostly too high (57)."}, "notes": ["The constants are the independent ones, in Voigt's notation, with x along a and y in the plane of a and b.", "The first three moduli are a polycrystal's, as Hill's means of Reuss's and Voigt's bounds, and they give the sound speeds and the Debye temperature. The hydrostatic bulk modulus is a single crystal's, in the limit of zero pressure. The minimum conductivity is Cahill's estimate of what vibrations alone would carry in the same solid fully disordered, at high temperature, and isn't the crystal's.", "An elastically stable crystal can still have unstable vibrations.", "The values leave out spin–orbit coupling.", "The remaining notes are on the crystal's structure and ground state.", "The gap in r²SCAN is typically 20 to 30% too narrow, by our tests.", "With spin–orbit coupling a gap in r²SCAN is usually too narrow, so it needn't be nearer the real one than the gap without."], "caution": "Some of these results are doubtful; see the notes after them.", "structure": {"cell": {"a": 10.05, "b": 8.762, "c": 8.091}, "sites": [["Pb", "4a", 0, 0.232, 0], ["B", "4a", 0, 0.178, 0.3879], ["B", "8b", 0.1354, 0.3586, 0.5794], ["B", "8b", 0.2327, 0.2386, 0.3241], ["O", "4a", 0, 0.3136, 0.503], ["O", "8b", 0.1142, 0.1751, 0.2805], ["O", "8b", 0.1526, 0.2816, 0.7363], ["O", "8b", 0.2417, 0.3223, 0.4657], ["F", "4a", 0, 0.0471, 0.4931], ["F", "8b", 0.1327, 0.4819, 0.1036]], "relaxed_in": "r²SCAN", "starting_structure": "a measured one from the Crystallography Open Database"}, "values": {"bulk_modulus_GPa": 37.8, "shear_modulus_GPa": 28.3, "young_modulus_GPa": 68.0, "poisson_ratio": 0.2, "elastically_stable": true, "elastic_constants_GPa": {"C11": 187, "C12": 5.6, "C13": 23.1, "C22": 69.7, "C23": 9.3, "C33": 53.2, "C44": 9.7, "C55": 89.4, "C66": 8.4}, "density_g_per_cm3": 4.01, "hydrostatic_bulk_modulus_GPa": 32.8, "bulk_modulus_bounds_GPa": [32.8, 42.9], "shear_modulus_bounds_GPa": [17.0, 39.6], "universal_anisotropy_index": 7.0, "bulk_over_shear_modulus": 1.34, "young_moduli_along_x_y_z_GPa": [177, 68.1, 49.3], "linear_compressibilities_along_x_y_z_per_TPa": [3.09, 12.1, 15.3], "longitudinal_sound_speed_km_per_s": 4.34, "transverse_sound_speed_km_per_s": 2.66, "mean_sound_speed_km_per_s": 2.93, "debye_temperature_K": 391, "minimum_lattice_thermal_conductivity_W_per_m_K": 1.1}, "ground_state": {"method": "r²SCAN", "program": "dft", "energy_above_hull_meV_per_atom": 0, "magnetic_order": "none"}, "notes_on_the_results": {"notes": ["The crystal is so anisotropic that its polycrystal's shear modulus, and what follows from that, is only a rough guide."]}, "run_times": {"this_property": ["r²SCAN relaxation in a fixed cell for the elastic constants, 7 runs (32 atoms, 60 k-points): from 8 s (1 step) to 58 s (6 steps) on 16 vCPUs, summing to 3.3 min."]}}